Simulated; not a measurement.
{"formula": "RbBeGaBr4", "space_group": "P2_1/m", "property": "effective masses", "method": {"name": "r²SCAN+rVV10 without spin–orbit coupling or phonons, as the bare bands' conductivity masses, averaged over each edge's carriers at 300 K", "program": "The DFT code and BoltzTraP2 26.3.1", "known_error": "In our tests against HSE06 with spin–orbit coupling, r²SCAN's mean masses were 8% off for the electrons of 12 semiconductors and 13% off for the holes of nine, which were mostly too light."}, "notes": ["A carrier's mass is the harmonic mean over directions.", "The distance to the next band is the least at one k-point, among the states within 0.1 eV of the edge.", "Coordinates of k are in the reciprocal axes of the conventional cell.", "The remaining notes are on the crystal's structure and ground state.", "The gap of a halide in r²SCAN+rVV10 is typically 25 to 35% too narrow, by our tests."], "structure": {"cell": {"a": 6.441, "b": 7.117, "c": 9.618, "beta": 111.95}, "sites": [["Rb", "2e", 0.1661, 0.25, 0.4052], ["Be", "2e", 0.6798, 0.25, 0.7891], ["Ga", "2e", 0.2964, 0.25, 0.9749], ["Br", "2e", 0.8739, 0.25, 0.0332], ["Br", "2e", 0.9076, 0.25, 0.668], ["Br", "4f", 0.5283, 0.4997, 0.2689]], "relaxed_in": "r²SCAN+rVV10", "starting_structure": "a calculated one from the Alexandria database"}, "values": {"electron_mass_mₑ": 0.71, "electron_masses_by_direction_mₑ": {"along b": 0.57, "at 9° from a": 0.58, "at 9° from the normal to the ab plane": 1.3}, "electron_density_of_states_mass_mₑ": 1.1, "effective_density_of_conduction_states_at_300_K_per_cm3": 3e+19, "conduction_bottom_at": "near k = (0.49, 0.33, 0)", "distance_to_the_next_conduction_band_eV": 0.08, "hole_mass_mₑ": 1.4, "hole_masses_by_direction_mₑ": {"at 6° from a": 0.6, "at 6° from the normal to the ab plane": 4.1, "along b": 5.3}, "hole_density_of_states_mass_mₑ": 2.6, "effective_density_of_valence_states_at_300_K_per_cm3": 1e+20, "valence_top_at": "zone-boundary point k = (0.5, 0, 0)", "distance_to_the_next_valence_band_eV": 0.16}, "ground_state": {"method": "r²SCAN+rVV10", "program": "dft", "energy_above_hull_meV_per_atom": 47, "magnetic_order": "none"}, "run_times": {"this_property": ["r²SCAN+rVV10 single point with band energies, 6 runs (14 atoms, 24 k-points): from 9 s (bands at 48 k-points) to 22 s (bands at 320 k-points) on 16 vCPUs (Intel Xeon), summing to 96 s.", "r²SCAN+rVV10 single point with band energies (14 atoms, 24 k-points, bands at 1 k-point): 12 s on 4 vCPUs (Intel Xeon).", "BoltzTraP2, band interpolation and Boltzmann transport (14 atoms, 4 bands, 622 irreducible k-points): 23 s on 4 vCPUs (AMD EPYC).", "Together these used 28 vCPU-minutes."]}}